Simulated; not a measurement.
{"formula": "Mg2CoN2", "space_group": "C2/m", "property": "band gap", "method": {"name": "HSE06, without phonons or spin–orbit coupling", "program": "dft", "known_error": "In our tests on 44 magnetic insulators of 3d metals, HSE06 missed the measured gap, mostly an edge of absorption, by 0.7 eV on average, and was usually too wide."}, "notes": ["Whether the gap is direct is judged in the zone of the magnetic cell, which is twice as large as the crystal's primitive cell and folds its bands.", "HSE06 can open a false gap in a magnetic chalcogenide, pnictide or intermetallic compound of V, Cr, Fe, Co or Ni that is really a metal, or make a real gap far too wide: in one of our tests three times the measured one.", "The remaining notes are on the crystal's structure and ground state.", "r²SCAN can choose the wrong magnetic order, or give one to a crystal that really has none.", "r²SCAN puts the magnetic metals Cr, Fe and Co too low in energy beside many of their compounds, so this crystal's energy above the hull may be too high."], "structure": {"cell": {"a": 10.146, "b": 4.225, "c": 6.32, "beta": 119.68}, "sites": [["Mg", "4i", 0.0335, 0, 0.2444], ["Mg", "4i", 0.3275, 0, 0.9247], ["Co", "4i", 0.3648, 0, 0.3866], ["N", "4i", 0.1821, 0, 0.1037], ["N", "4i", 0.4735, 0, 0.7142]], "relaxed_in": "r²SCAN", "starting_structure": "a calculated one from the Materials Project"}, "values": {"band_gap_eV": 2.22, "gap_type": "indirect", "least_direct_gap_eV": 2.33}, "ground_state": {"method": "r²SCAN", "program": "dft", "energy_above_hull_meV_per_atom": 59, "band_gap_eV": 1.22, "magnetic_order": "antiferromagnetic"}, "notes_on_the_results": {"notes": ["The remaining notes are on the crystal's structure and ground state.", "Another structure of this formula, one built by analogy with a form of Ca₂CoN₂, in space group Cmme, lies 25 meV per atom below the crystal."]}, "run_times": {"this_property": ["HSE06 single point with band energies (20 atoms, 40 k-points, bands at 8 k-points, spin-polarised): 57 s on 16 vCPUs (AMD EPYC)."]}}